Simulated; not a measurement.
{"formula": "SrHf(BO3)2", "space_group": "R-3", "property": "spin–orbit splittings at the band edges", "method": {"name": "r²SCAN with spin–orbit coupling", "program": "dft", "known_error": "In our tests on 11 semiconductors with no atom heavier than tellurium, r²SCAN's split-off energies were typically 5% under the measured ones (in Carrier and Wei, arXiv:cond-mat/0403409), while its gaps are usually too narrow, and its spin splittings have had only one test against measurement (Sakano et al., arXiv:1205.3005)."}, "notes": ["The bands, and so the gap, were made self-consistent with spin–orbit coupling, with no atom moved.", "The crystal has an inversion, which with time reversal keeps every level twofold, so no band's spins are split.", "Coordinates of k are in the reciprocal axes of the conventional cell.", "The remaining notes are on the crystal's structure and ground state.", "The gap in r²SCAN is typically 20 to 30% too narrow, by our tests."], "structure": {"cell": {"a": 5.033, "c": 16.597}, "sites": [["Sr", "3a", 0, 0, 0], ["Hf", "3b", 0, 0, 0.5], ["B", "6c", 0, 0, 0.2395], ["O", "18f", 0.0361, 0.4272, 0.9075]], "relaxed_in": "r²SCAN", "starting_structure": "a calculated one, made by putting other elements into a structure from the Materials Project or the Crystallography Open Database and relaxing it with the learned potential PET-OMat"}, "values": {"r²SCAN_gap_without_the_coupling_eV": 5.87, "r²SCAN_gap_with_the_coupling_eV": 5.84, "valence_top_at": "zone-boundary point k = (0, 0.5, 1)", "conduction_bottom_at": "zone-boundary point k = (0, 0, 1.5)", "valence_spin_splitting_meV": 0, "valence_spin_splitting_coefficient_α_eV_Å": 0, "conduction_spin_splitting_meV": 0, "conduction_spin_splitting_coefficient_α_eV_Å": 0}, "ground_state": {"method": "r²SCAN", "program": "dft", "energy_above_hull_meV_per_atom": 0, "magnetic_order": "none"}, "notes_on_the_results": {"notes": ["Without the coupling, neither edge is a threefold level that lies clear of the other bands, so no split-off energy is given."]}, "run_times": {"this_property": ["r²SCAN+SOC single point with band energies (10 atoms, 81 k-points, with a search for the band edges over many further k-points): 8 s on 16 vCPUs (AMD EPYC)."]}}